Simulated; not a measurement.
{"formula": "CdZn4Se5", "space_group": "I-4m2", "property": "surface energy and band edges", "of": {"face": "(1 0 0)", "termination": "CdZn4Se5, with CdZn4Se5 at 2.03 Å beneath it as cut"}, "method": {"name": "r²SCAN on a slab, with HSE06 for the band edges that are marked so", "program": "dft", "known_error": "In our tests on ten faces, ionisation energies were on average 0.4 eV off in HSE06 and 0.8 in r²SCAN, and up to 1.1 and 1.7 too low (MgO), and seven faces' affinities 0.3 and 0.4 eV off on average, and up to 0.9 and 1.2; the surface energy is untested."}, "notes": ["The cut breaks 6.8 Zn–Se (2.46 Å) and 1.7 Cd–Se (2.63 Å) bonds per nm², for the two new faces together.", "The slab is bare and stoichiometric. A learned potential (PET-OMat) chose its cut and starting positions, from which r²SCAN relaxed it, with its middle held. A reconstruction may have been missed.", "The remaining notes are on the crystal's structure and ground state.", "The gap in r²SCAN is typically 20 to 30% too narrow, by our tests."], "caution": "The crystal's structure or ground state is in some doubt; see the notes after the results.", "structure": {"cell": {"a": 4.057, "c": 28.986}, "sites": [["Cd", "2a", 0, 0, 0], ["Zn", "4e", 0, 0, 0.2019], ["Zn", "4e", 0, 0, 0.3944], ["Se", "2c", 0, 0.5, 0.25], ["Se", "4f", 0, 0.5, 0.0578], ["Se", "4f", 0, 0.5, 0.6537]], "relaxed_in": "r²SCAN", "starting_structure": "a calculated one from the Materials Project", "slab": {"atoms": 90, "thickness_A": 18.3, "surface_cell": {"a": 4.06, "b": 28.99, "gamma": 90.0}}}, "values": {"surface_energy_J_per_m2": 0.4, "ionisation_energy_eV": 5.91, "electron_affinity_eV": 4.32, "ionisation_energy_hse06_eV": 6.25, "electron_affinity_hse06_eV": 4.14, "gap_at_face_eV": 1.59, "tensile_surface_stress_averaged_over_directions_N_per_m": 0.3, "outer_atoms_move_out_from_slab_middle_A": {"Cd": -0.42, "Zn": {"least": -0.54, "greatest": -0.44}, "Se": {"least": 0.1, "greatest": 0.31}}}, "ground_state": {"method": "r²SCAN", "program": "dft", "energy_above_hull_meV_per_atom": 9, "magnetic_order": "none"}, "notes_on_the_results": {"notes": ["The remaining notes are on the crystal's structure and ground state.", "Learned potentials relaxed some other structures of this formula and put them higher, and DFT didn't calculate them, so one may still be lower."]}, "run_times": {"this_property": ["The learned potential PET-OMat, first guess at the structure, which DFT may not use (10 atoms): 10 s on 4 vCPUs (AMD EPYC).", "The learned potential PET-OMat, screening and relaxations of candidate slabs, 4 runs (at most 128 atoms): from 30 s (1 face) to 5.5 min (14 faces) on 16 vCPUs, summing to 7.7 min.", "r²SCAN relaxation in a fixed cell, 10 runs (cell with vacuum): from 11 s (20 atoms, 9 k-points, 4 steps) to 1.9 min (90 atoms, 4 k-points, 5 steps) on 16 vCPUs (AMD EPYC), summing to 6.5 min.", "r²SCAN single point, 15 runs: from 18 s (40 atoms, 16 k-points, cell with vacuum) to 3.9 min (50 atoms, 56 k-points, cell with vacuum) on 16 vCPUs (AMD EPYC), summing to 17 min.", "r²SCAN single point, 11 runs: from 11 s (10 atoms, 48 k-points) to 72 s (60 atoms, 3 k-points, cell with vacuum) on 4 vCPUs (AMD EPYC), summing to 5.3 min.", "r²SCAN single point with band energies, 5 runs (cell with vacuum): from 61 s (40 atoms, 16 k-points, bands at 38 k-points) to 4.2 min (90 atoms, 5 k-points, bands at 15 k-points) on 16 vCPUs (AMD EPYC), summing to 11 min.", "r²SCAN single point with band energies, 2 runs (10 atoms, bands at 1 k-point): 9 s (25 k-points) and 10 s (49 k-points) on 4 vCPUs (AMD EPYC).", "HSE06 single point with band energies (10 atoms, 49 k-points, bands at 1 k-point): 34 s on 16 vCPUs (AMD EPYC).", "HSE06 single point, 4 runs (cell with vacuum): from 3.9 min (20 atoms, 9 k-points) to 79 min (60 atoms, 3 k-points) on 16 vCPUs (AMD EPYC), summing to 94 min.", "HSE06 single point (50 atoms, 3 k-points, cell with vacuum): 54 min on 32 vCPUs (AMD EPYC).", "Together these used 66 vCPU-hours.", "These runs were for 7 cuts of its faces together."]}}